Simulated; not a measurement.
{"formula": "Na3La2ScTe6", "space_group": "C2/m", "property": "relaxed structure and formation energy", "method": {"name": "r²SCAN+rVV10", "program": "dft"}, "notes": ["A learned potential took the relaxation's first steps, and DFT finished it. No distortion of lower symmetry was looked for, except any that an order of spins or orbitals brings, so the crystal may be unstable against one.", "The values with spin–orbit coupling rest on a further run, with no atom moved. All the others leave it out.", "The hull is built from a list of measured and predicted phases of these elements, in the same method. Most of those were relaxed by a learned potential and then loosely by DFT, which in a few left the potential's cell as it was.", "In our tests the cohesive energies of 22 transition metals missed by 0.4 eV per atom on average, and a compound carries its elements' errors in proportion.", "A label such as Na1 counts that element's sites, in the structure's order.", "The formation energy is relative to bcc Na, double hcp La, hcp Sc (ferromagnetic in r²SCAN+rVV10, unlike the real metal; the moments lower that metal by about 40 meV per Sc atom) and trigonal Te.", "Our list of phases has no other structure of this formula, so none was compared.", "The gap in r²SCAN+rVV10 is typically 20 to 30% too narrow, by our tests.", "With spin–orbit coupling a gap in r²SCAN+rVV10 is usually too narrow, so it needn't be nearer the real one than the gap without."], "values": {"formation_energy_eV_per_atom": -1.548, "energy_above_hull_meV_per_atom": 18, "cohesive_energy_eV_per_atom": 4.14, "band_gap_eV": 1.52, "gap_is_direct": false, "least_direct_gap_eV": 1.88, "density_g_per_cm3": 4.96, "volume_Å3_per_atom": 32.28, "magnetic_order": "none", "formation_energy_with_spin_orbit_eV_per_atom": -1.542, "band_gap_with_spin_orbit_eV": 1.26, "least_direct_gap_with_spin_orbit_eV": 1.76, "dimensions_of_bonding": 3, "is_polar": false, "nearest_neighbours_Å": {"Sc–Te": 2.98, "Na–Te": 3.17, "La–Te": 3.2}, "neighbours": {"Na1": "6 Te (4 at 3.17 and 2 at 3.39 Å) [NaTe₆ octahedron, angles 83 to 97°]", "Na2": "6 Te (2 at 3.18, 2 at 3.22 and 2 at 3.32 Å) [NaTe₆ octahedron, angles 82 to 94°]", "La": "6 Te (2 at 3.20 and 4 at 3.21 Å) [LaTe₆ octahedron, angles 83 to 93°]", "Sc": "6 Te (2 at 2.98 and 4 at 3.00 Å) [ScTe₆ octahedron]", "Te1": "1 Sc at 2.98 Å, 2 La at 3.20 Å and 3 Na (2 at 3.22 and 1 at 3.39 Å)", "Te2": "1 Sc at 3.00 Å, 3 Na (1 at 3.17, 1 at 3.18 and 1 at 3.32 Å) and 2 La at 3.21 Å"}, "lowest_mixture_of_other_formulas": [{"formula": "NaLaTe2", "space_group": "R-3m", "share_of_atoms": 0.667, "formation_energy_eV_per_atom": -1.645, "structure_is_by_analogy": true}, {"formula": "NaScTe2", "space_group": "R-3m", "share_of_atoms": 0.333, "formation_energy_eV_per_atom": -1.409, "structure_is_by_analogy": true}], "energy_above_that_mixture_meV_per_atom": 18}, "structure": {"cell": {"a": 7.778, "b": 13.479, "c": 7.836, "beta": 109.45}, "sites": [["Na", "2a", 0, 0, 0], ["Na", "4g", 0, 0.3278, 0], ["La", "4h", 0, 0.1659, 0.5], ["Sc", "2d", 0, 0.5, 0.5], ["Te", "4i", 0.2691, 0, 0.7372], ["Te", "8j", 0.2351, 0.344, 0.7381]], "relaxed_in": "r²SCAN+rVV10", "before_relaxation": {"source": "a calculated one from the Alexandria database", "space_group": "C2/m", "cell": {"a": 7.824, "b": 13.563, "c": 7.959, "beta": 109.28}, "sites": [["Na", "2a", 0, 0, 0], ["Na", "4g", 0, 0.3283, 0], ["La", "4h", 0, 0.1659, 0.5], ["Sc", "2d", 0, 0.5, 0.5], ["Te", "4i", 0.2676, 0, 0.733], ["Te", "8j", 0.2339, 0.3439, 0.7342]]}}, "notes_on_the_results": {"notes": ["Through its 6 Te, each Na shares edges with 6 Na, 4 La and 2 Sc, and corners with 4 La and 2 Sc. Through its 6 Te, La shares edges with 6 Na, 3 La and 3 Sc, and corners with 6 Na. Through its 6 Te, Sc shares edges with 6 Na and 6 La, and corners with 6 Na.", "No moments survive from a start with parallel spins.", "The band gap is indirect, from Γ to the zone-boundary point k = (0, 1, 0). The least direct gap lies at a point near k = (0, 0.73, 0). Here k is in the reciprocal axes of the conventional cell."], "on_the_method": {"known_error": "On compounds with a large volume per atom in our tests, it missed measured formation enthalpies by 0.06 eV per atom and volumes by 1.7% on average. Its competing phases and elements may have used any of our builds. Put on one zero, their energies agreed within 0.13 meV per atom in nine of ten, but about one magnetic run in fifty ended in another state."}}, "run_times": {"relaxation_and_ground_state": ["The learned potential PET-MAD, first guess at the structure, which DFT may not use (12 atoms): 8 s on 4 vCPUs (AMD EPYC).", "r²SCAN+rVV10 single point, 2 runs (12 atoms, 3×3×3 k-mesh): 17 s and 32 s (spin-polarised) on 4 vCPUs (Intel Xeon).", "r²SCAN+rVV10 single point (12 atoms, 108 k-points): 14 s on 16 vCPUs (Intel Xeon).", "r²SCAN+rVV10 relaxation (12 atoms, 3×3×3 k-mesh, 5 steps): 16 s on 16 vCPUs (Intel Xeon).", "r²SCAN+rVV10 single point with band energies, 3 runs (12 atoms, 3×3×3 k-mesh): from 7 s (bands at 26 k-points) to 15 s (bands at 81 k-points) on 16 vCPUs (Intel Xeon), summing to 34 s.", "r²SCAN+rVV10+SOC single point with band energies, 2 runs (12 atoms, 3×3×3 k-mesh): 19 s (bands at 12 k-points) and 21 s (with a search for the band edges over many further k-points) on 16 vCPUs (Intel Xeon).", "Together these used 32 vCPU-minutes."]}}